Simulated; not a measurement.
{"formula": "BiSnMoO6", "space_group": "P4_2nm", "property": "band gap", "method": {"name": "HSE06, without phonons or spin–orbit coupling", "program": "dft", "known_error": "In our one test on a magnet of a 4d or 5d metal HSE06's gap was about 2 eV wider than the measured one, and in 44 magnetic insulators of 3d metals it missed by 0.7 eV on average."}, "notes": ["The least direct gap is taken within one spin.", "Spin–orbit coupling, which is left out, may narrow this gap.", "In our tests on 266 insulators with bismuth, it took 0.45 eV off the gap in the median, and up to 1.7.", "An atomic sphere holds only a third to three quarters of a 4d or 5d ion's spin.", "The remaining notes are on the crystal's structure and ground state.", "The gap in r²SCAN+U may be too narrow, but a U on Mo or W can also open a gap in a crystal that is really a metal.", "r²SCAN+U can choose the wrong magnetic order, or give one to a crystal that really has none.", "A U can give moments to a compound with one d electron that really has none, as it does the metal SrVO₃, and VO₂, whose ions really pair."], "caution": "Some of these results are doubtful; see the notes after them.", "values": {"band_gap_eV": 1.7, "gap_type": "between opposite spins", "valence_top_at": "Γ", "conduction_bottom_at": "A", "least_direct_gap_eV": 1.95, "least_direct_gap_at": "A", "band_gap_with_spin_orbit_eV": null, "sizes_of_the_largest_moments_within_atomic_spheres_μB": {"Mo": 0.51}}, "structure": {"cell": {"a": 4.886, "c": 9.948}, "sites": [["Bi", "2a", 0, 0, 0], ["Sn", "2a", 0, 0, 0.3417], ["Mo", "2a", 0, 0, 0.671], ["O", "4c", 0.1737, 0.1737, 0.5136], ["O", "4c", 0.2048, 0.2048, 0.8279], ["O", "4c", 0.2288, 0.2288, 0.1981]], "relaxed_in": "r²SCAN+U (U = 2.7 eV on Mo)", "starting_structure": "a calculated one from the Alexandria database"}, "ground_state": {"method": "r²SCAN+U", "program": "dft", "energy_above_hull_meV_per_atom": 120, "band_gap_eV": 1.21, "band_gap_with_spin_orbit_eV": 1.15, "magnetic_order": "ferromagnetic"}, "notes_on_the_results": {"notes": ["The valence top is in the majority spin, and the conduction bottom in the other.", "HSE06 can hold up moments and open a false gap in a compound of a 4d or 5d metal that is really a metal, as many ruthenates and molybdates are.", "HSE06 with spin–orbit coupling isn't set up here for magnets. The change that the coupling makes in r²SCAN+U would leave a gap of 1.64 eV, but what it does to this partly filled shell there needn't hold in HSE06."]}, "run_times": {"this_property": ["HSE06 single point with band energies, 2 runs (18 atoms, 75 k-points, bands at 5 k-points, spin-polarised): 4.8 to 6.4 min each on 16 vCPUs (Intel Xeon).", "PBEsol+U single point, 2 runs (18 atoms, 18 k-points, spin-polarised): 14 to 19 s each on 4 vCPUs.", "PBEsol+U search for the lowest filling of the orbitals (18 atoms, 18 k-points, spin-polarised, light settings): 54 s on 4 vCPUs (Intel Xeon).", "Together these used 3.1 vCPU-hours."]}}